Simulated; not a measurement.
{"formula": "MgO", "space_group": "Fm-3m", "property": "a dopant's or impurity's charge states, levels and formation energy", "of": {"defect": "Cr on Mg's site"}, "series": ["Guests on Mg's site in MgO (Fm-3m)", "Cr on Mg's site in different crystals"], "results": {"r²SCAN": {"method": {"name": "r²SCAN supercell at one k-point, searched from several starting structures in PBEsol, corrected for its size, and set against HSE06's band edges, with the energies of the states that are stable or nearly so from a larger supercell of 160 atoms", "program": "VASP 6.6.1 for the supercells and the alignment of the band edges, and our DFT code for the host's permittivities, gap in HSE06 and competing phases, with our own scripts for the search, the relaxations and the size correction", "known_error": "As it's run here, against 45 measured levels of 3d metals on a site (19 in Si or Ge), this method was 0.21 eV off on average, or 17% of the gap (101% at worst), and mostly too high, where guessing mid-gap is 24% off. Any that it didn't find in the gap (8) count as at its edge. That missed our pass mark, since it often mistook the change from one guest to another. As it's run here, 30 levels of 3d metals were 0.19 eV from measured ones on average, or 22% of their mean depth, and mostly too high. Any that it didn't find in the gap (1) count as at its edge. The tests of the method as it's run here weren't blind: the calculation, and our rules for which values count, were refined after results on those cases had been seen, though nothing was fitted to them. With earlier builds and no larger supercell, a blind test passed our mark on 28 levels of Ti to Cu, nearly all in tetrahedral semiconductors, whose depths were 0.18 eV from measured ones on average (21% of the mean depth), though both in gaps of over 3.5 eV were 0.8 eV too high. Formation energies were checked only for 8 interstitial 3d metals in Si, and were 0.43 eV (16%) from measured ones on average, and mostly too low.", "formation_energies": "They are VASP's, all lowered by 0.12 eV, which is our DFT code's difference from it on single points at a charge of +1, each with its own elements. That is because VASP's PAW files here are lighter."}, "values": {"host_band_gap_in_HSE06_eV": 6.54, "stable_charges": [3, 2, 1, 0], "transition_levels": [{"charges": "+3/+2", "above_valence_band_eV": 0.03, "below_conduction_band_eV": 6.51}, {"charges": "+2/+1", "above_valence_band_eV": 0.98, "below_conduction_band_eV": 5.56}, {"charges": "+1/0", "above_valence_band_eV": 4.84, "below_conduction_band_eV": 1.7}], "formation_energy_with_fermi_level_at_valence_band_top_eV": {"+4": -3.91, "+3": -4.58, "+2": -4.56, "+1": -3.58, "0": 1.26, "-1": 7.84}, "formation_energy_with_fermi_level_in_mid_gap_eV": -0.31, "growth_for_these_energies": {"favours_the_defect": "most", "chemical_potentials_from_elements_at_0_K_eV": {"Cr": 0.0, "Mg": -1.74}, "in_equilibrium_with": ["elemental Cr", "solid MgCr₂O₄ from the Materials Project"]}, "unpaired_electrons": {"+3": 1, "+2": 2, "+1": 3, "0": 4}, "capture_of_a_carrier": {"charge_before": 0, "captures": "hole", "zero_phonon_line_eV": 4.84, "relaxation_energy_eV": 1.55, "mean_phonon_energy_meV": 68, "huang_rhys_factor": 22.6, "classical_barrier_to_nonradiative_capture_eV": 1.74, "emission_peak_if_radiative_eV": 3.29, "emission_width_at_300_K_eV": 0.82}}, "bader_charges": {"method": "Bader's partition of r²SCAN's density in our DFT code, on VASP's structures and spins, in units of e. They are usually much smaller than formal charges.", "by_the_cell's_charge": {"+3": {"guest": 2.18, "atom_that_it_replaces": 1.74, "nearest_neighbours": [{"element": "O", "count": 6, "mean_charge": -1.44, "in_the_perfect_crystal": -1.74}]}, "+2": {"guest": 2.05, "atom_that_it_replaces": 1.74, "nearest_neighbours": [{"element": "O", "count": 6, "mean_charge": -1.53, "in_the_perfect_crystal": -1.74}]}, "+1": {"guest": 1.8, "atom_that_it_replaces": 1.74, "nearest_neighbours": [{"element": "O", "count": 6, "mean_charge": -1.62, "in_the_perfect_crystal": -1.74}]}, "0": {"guest": 1.4, "atom_that_it_replaces": 1.74, "nearest_neighbours": [{"element": "O", "count": 6, "mean_charge": -1.69, "in_the_perfect_crystal": -1.74}]}}}, "second_code": {"method": "Our DFT code repeated the stable states in r²SCAN as single points on VASP's structures and spins, with its own PAW files and its own energies of the elements. It then searched each for a lower electronic state, with the spin free and the atoms held. The structures, the band edges, any change in a larger supercell and any hydrogen-like estimate are taken from the first calculation, so those aren't checked.", "levels_above_valence_band": {"(+3/+2)": {"VASP_eV": 0.03, "dft_eV": 0.02, "difference_as_percent_of_the_gap": -0.1}, "(+2/+1)": {"VASP_eV": 0.98, "dft_eV": 0.99, "difference_as_percent_of_the_gap": 0.2}, "(+1/0)": {"VASP_eV": 4.84, "dft_eV": 4.88, "difference_as_percent_of_the_gap": 0.7}}, "formation_energy_from_the_elements_in_mid_gap": {"VASP_eV": 1.55, "dft_eV": 1.44, "difference_as_percent": -7.5}, "search_by_charge": {"+3": "It found no state more than 0.05 eV lower.", "+2": "It found no state more than 0.05 eV lower.", "+1": "It found no state more than 0.05 eV lower.", "0": "It found no state more than 0.05 eV lower."}}}, "HSE06": {"method": {"name": "HSE06 supercell at one k-point, with the atoms relaxed from where r²SCAN left them after a search in PBEsol, and corrected for its size, with r²SCAN's changes of energy in a larger supercell of 160 atoms", "program": "Our DFT code, after the semilocal runs in VASP 6.6.1, with our own scripts for the search, the relaxations and the size correction", "known_error": "As it's run here, against 45 measured levels of 3d metals on a site (19 in Si or Ge), this method was 0.18 eV off on average, or 16% of the gap (101% at worst), where guessing mid-gap is 24% off. Any that it didn't find in the gap (7) count as at its edge. That missed our pass mark, since it often mistook the change from one guest to another. As it's run here, 30 levels of 3d metals were 0.18 eV from measured ones on average, or 21% of their mean depth. Any that it didn't find in the gap (5) count as at its edge. The tests of the method as it's run here weren't blind: the calculation, and our rules for which values count, were refined after results on those cases had been seen, though nothing was fitted to them."}, "values": {"host_band_gap_eV": 6.54, "stable_charges": [2, 1, 0], "transition_levels": [{"charges": "+2/+1", "above_valence_band_eV": 0.55, "below_conduction_band_eV": 5.99}, {"charges": "+1/0", "above_valence_band_eV": 4.46, "below_conduction_band_eV": 2.08}], "capture_of_a_carrier": {"charge_before": 0, "captures": "hole", "zero_phonon_line_eV": 4.46, "relaxation_energy_eV": 1.62, "mean_phonon_energy_meV": 70, "huang_rhys_factor": 23.2, "classical_barrier_to_nonradiative_capture_eV": 1.25, "emission_peak_if_radiative_eV": 2.84, "emission_width_at_300_K_eV": 0.85}}}, "DD-RSH-CAM": {"method": {"name": "DD-RSH-CAM supercell at one k-point, with the atoms relaxed from where r²SCAN left them after a search in PBEsol, and corrected for its size, with r²SCAN's changes of energy in a larger supercell of 160 atoms", "program": "Our DFT code, after the semilocal runs in VASP 6.6.1, with our own scripts for the search, the relaxations and the size correction", "known_error": "As it's run here, against 42 measured levels of 3d metals on a site (19 in Si or Ge), this method was 0.23 eV off on average, or 19% of the gap (89% at worst), where guessing mid-gap is 24% off. Any that it didn't find in the gap (7) count as at its edge. That missed our pass mark, since it often mistook the change from one guest to another. It gave no value for 3 more. As it's run here, 27 levels of 3d metals were 0.44 eV from measured ones on average, or 51% of their mean depth. We count that as a miss. Any that it didn't find in the gap (7) count as at its edge. It gave no value for 3 more, which may be the harder ones. The tests of the method as it's run here weren't blind: the calculation, and our rules for which values count, were refined after results on those cases had been seen, though nothing was fitted to them."}, "values": {"host_band_gap_eV": 8.53, "stable_charges": [2, 1, 0, -1], "transition_levels": [{"charges": "+2/+1", "above_valence_band_eV": 1.05, "below_conduction_band_eV": 7.48}, {"charges": "+1/0", "above_valence_band_eV": 5.56, "below_conduction_band_eV": 2.96}, {"charges": "0/-1", "above_valence_band_eV": 8.21, "below_conduction_band_eV": 0.32}], "capture_of_a_carrier": {"charge_before": 0, "captures": "hole", "zero_phonon_line_eV": 5.56, "relaxation_energy_eV": 1.78, "mean_phonon_energy_meV": 72, "huang_rhys_factor": 24.8, "classical_barrier_to_nonradiative_capture_eV": 2.01, "emission_peak_if_radiative_eV": 3.78, "emission_width_at_300_K_eV": 0.9}}}}, "agreement": "The functionals r²SCAN, HSE06 and DD-RSH-CAM agree that this defect can turn positive (a donor level), but not on whether it can also turn negative (an acceptor level): in r²SCAN it is stable at a charge of +3, +2, +1 and 0; in HSE06 at +2, +1 and 0; in DD-RSH-CAM at +2, +1, 0 and −1. A level counts here however deep it is, and needn't dope the crystal. Of the levels that can be compared, (+1/0) differs most: r²SCAN, HSE06 and DD-RSH-CAM put it 74%, 68% and 65% of the way up their gaps, and differ by 9% of the gap. These results aren't independent: the hybrids start from r²SCAN's structures and spins, or from each other's, and try no other charge, and r²SCAN takes HSE06's band edges.", "formation_energy_from_the_elements_in_mid_gap": {"about": "The guest comes from its element at 0 K, and any atom that it replaces returns to its own, so no compound limits their chemical potentials. The Fermi level is in the middle of HSE06's gap, and each method has its own lowest charge there. The elements have r²SCAN's structures and magnetic orders in each method, but for weak moments and moves worth under 0.05 eV, and any change that r²SCAN found in a larger supercell is added in each. Unless it's noted otherwise, the r²SCAN and rev-vdW-DF2 values are VASP's, shifted by our DFT code's difference from it on single points in r²SCAN. The HSE06 value comes from the same code and supercells as its levels, with no dispersion forces. The rev-vdW-DF2 value comes from single points in VASP on r²SCAN's structures and spins, at each charge within 0.5 eV of the lowest in r²SCAN. HSE06's and rev-vdW-DF2's formation energies haven't been checked against measurements. HSE06's value rests on elemental Cr, and a hybrid is poorly suited to a magnetic metal.", "r²SCAN": {"program": "VASP, shifted towards our DFT code", "charge": 1, "energy_eV": 1.44}, "HSE06": {"program": "our DFT code", "charge": 1, "energy_eV": 1.17, "by_charge_with_fermi_level_at_valence_band_top_eV": {"+2": -2.65, "+1": -2.1, "0": 2.36}}, "rev-vdW-DF2": {"program": "VASP, shifted towards our DFT code", "charge": 1, "energy_eV": 2.05}, "agreement": {"on_the_sign": "they agree", "spread_eV": 0.88, "spread_as_percent_of_the_mean_size": 57}}, "explaining_quantities": {"about": "These are for the first supercell, and the charges that came out stable, except those whose energy is only an estimate. Each functional relaxes from the last one's structure, and stops once it's predicted to gain under 8 meV more (16 in r²SCAN, after its first step), so distances may be a few hundredths of an Å off its own minimum, or still the last one's. One k-point can split bonds that should be equal, by as much as 6% for a soft centre in a narrow gap, and so a splitting of that size doesn't show a real distortion. A guest's move off its site may be false too. Orbitals are Kohn–Sham ones at the supercell's one k-point, which misses the band edges, and count from that functional's own valence-band top with no correction for the cell's charge, so they aren't transition levels. The nearest atoms needn't all be bonded.", "host_band_edges_on_r²SCAN's_structure_with_the_mean_potentials_aligned": {"r²SCAN": {"valence_band_top_eV": 0.0, "conduction_band_bottom_eV": 5.66}, "HSE06": {"valence_band_top_eV": -0.84, "conduction_band_bottom_eV": 5.7}}, "host_static_permittivity_in_r²SCAN_principal_values": [9.8, 9.8, 9.8], "r²SCAN": {"moments_and_shares": "within VASP's atomic spheres", "nearest_atoms_of_the_replaced_atom_Å": {"O": [2.1, 2.1, 2.1, 2.1, 2.1, 2.1]}, "by_charge": {"+3": {"no_atom_moved_in_this_functional": true, "nearest_atoms_Å": {"O": [1.86, 1.86, 1.93, 1.93, 1.93, 1.93]}, "guest_off_its_site_Å": 0.0, "largest_move_of_a_host_atom_Å": 0.24, "the_cell's_moment_μB": 1, "moment_on_the_guest_μB": 1.2, "highest_filled_orbital": {"eV": -0.34, "percent_on_the_guest": 1}, "lowest_empty_orbital": {"eV": 0.12, "percent_on_the_guest": 67}}, "+2": {"no_atom_moved_in_this_functional": true, "nearest_atoms_Å": {"O": [1.93, 1.94, 1.94, 1.94, 1.99, 2.0]}, "guest_off_its_site_Å": 0.01, "largest_move_of_a_host_atom_Å": 0.17, "the_cell's_moment_μB": 2, "moment_on_the_guest_μB": 1.88, "highest_filled_orbital": {"eV": -0.04, "percent_on_the_guest": 57}, "lowest_empty_orbital": {"eV": 0.7, "percent_on_the_guest": 76}}, "+1": {"no_atom_moved_in_this_functional": true, "nearest_atoms_Å": {"O": [2.02, 2.02, 2.03, 2.03, 2.03, 2.03]}, "guest_off_its_site_Å": 0.0, "largest_move_of_a_host_atom_Å": 0.08, "the_cell's_moment_μB": 3, "moment_on_the_guest_μB": 2.63, "highest_filled_orbital": {"eV": 0.79, "percent_on_the_guest": 77}, "lowest_empty_orbital": {"eV": 4.45, "percent_on_the_guest": 78}}, "0": {"nearest_atoms_Å": {"O": [2.09, 2.09, 2.11, 2.11, 2.25, 2.25]}, "guest_off_its_site_Å": 0.0, "largest_move_of_a_host_atom_Å": 0.15, "the_cell's_moment_μB": 4, "moment_on_the_guest_μB": 3.35, "highest_filled_orbital": {"eV": 4.27, "percent_on_the_guest": 82}, "lowest_empty_orbital": {"eV": 5.35, "percent_on_the_guest": 83}}}}, "HSE06": {"moments_and_shares": "Hirshfeld's and Voronoi's, in our DFT code", "nearest_atoms_of_the_replaced_atom_Å": {"O": [2.1, 2.1, 2.1, 2.1, 2.1, 2.1]}, "by_charge": {"+2": {"nearest_atoms_Å": {"O": [1.92, 1.92, 1.92, 1.92, 1.99, 1.99]}, "guest_off_its_site_Å": 0.0, "largest_move_of_a_host_atom_Å": 0.19, "the_cell's_moment_μB": 2, "moment_on_the_guest_μB": 1.89, "highest_filled_orbital": {"eV": -0.29, "percent_on_the_guest": 0}, "lowest_empty_orbital": {"eV": 2.24, "percent_on_the_guest": 74}}, "+1": {"no_atom_moved_in_this_functional": true, "nearest_atoms_Å": {"O": [2.02, 2.02, 2.03, 2.03, 2.03, 2.03]}, "guest_off_its_site_Å": 0.0, "largest_move_of_a_host_atom_Å": 0.08, "the_cell's_moment_μB": 3, "moment_on_the_guest_μB": 2.74, "highest_filled_orbital": {"eV": 0.14, "percent_on_the_guest": 55}, "lowest_empty_orbital": {"eV": 5.85, "percent_on_the_guest": 70}}, "0": {"nearest_atoms_Å": {"O": [2.09, 2.09, 2.1, 2.1, 2.25, 2.25]}, "guest_off_its_site_Å": 0.0, "largest_move_of_a_host_atom_Å": 0.15, "the_cell's_moment_μB": 4, "moment_on_the_guest_μB": 3.52, "highest_filled_orbital": {"eV": 3.62, "percent_on_the_guest": 72}, "lowest_empty_orbital": {"eV": 7.18, "percent_on_the_guest": 32}}}}, "DD-RSH-CAM": {"moments_and_shares": "Hirshfeld's and Voronoi's, in our DFT code", "nearest_atoms_of_the_replaced_atom_Å": {"O": [2.1, 2.1, 2.1, 2.1, 2.1, 2.1]}, "by_charge": {"+2": {"nearest_atoms_Å": {"O": [1.91, 1.91, 1.91, 1.91, 1.95, 1.95]}, "guest_off_its_site_Å": 0.01, "largest_move_of_a_host_atom_Å": 0.19, "the_cell's_moment_μB": 2, "moment_on_the_guest_μB": 1.93, "highest_filled_orbital": {"eV": -0.29, "percent_on_the_guest": 0}, "lowest_empty_orbital": {"eV": 5.0, "percent_on_the_guest": 78}}, "+1": {"nearest_atoms_Å": {"O": [2.02, 2.02, 2.02, 2.02, 2.02, 2.02]}, "guest_off_its_site_Å": 0.0, "largest_move_of_a_host_atom_Å": 0.08, "the_cell's_moment_μB": 3, "moment_on_the_guest_μB": 2.78, "highest_filled_orbital": {"eV": -0.22, "percent_on_the_guest": 1}, "lowest_empty_orbital": {"eV": 8.99, "percent_on_the_guest": 57}}, "0": {"nearest_atoms_Å": {"O": [2.1, 2.1, 2.11, 2.11, 2.24, 2.24]}, "guest_off_its_site_Å": 0.0, "largest_move_of_a_host_atom_Å": 0.14, "the_cell's_moment_μB": 4, "moment_on_the_guest_μB": 3.59, "highest_filled_orbital": {"eV": 2.79, "percent_on_the_guest": 64}, "lowest_empty_orbital": {"eV": 9.27, "percent_on_the_guest": 2}}, "-1": {"nearest_atoms_Å": {"O": [2.25, 2.25, 2.26, 2.26, 2.26, 2.26]}, "guest_off_its_site_Å": 0.0, "largest_move_of_a_host_atom_Å": 0.16, "the_cell's_moment_μB": 5, "moment_on_the_guest_μB": 4.32, "highest_filled_orbital": {"eV": 5.08, "percent_on_the_guest": 79}, "lowest_empty_orbital": {"eV": 9.31, "percent_on_the_guest": 2}}}}}, "structure": {"host": {"relaxed_in": "r²SCAN", "relaxed_by": "our DFT code", "cell": {"a": 4.204}, "sites": [["Mg", "4a", 0, 0, 0], ["O", "4b", 0.5, 0.5, 0.5]], "starting_structure": "a measured one from the Crystallography Open Database"}, "defect_in_r²SCAN": {"supercell_vectors_Å": [[-6.306, 4.204, 6.306], [-6.306, -6.306, 4.204], [6.306, 4.204, 6.306]], "the_16_nearest_atoms_from_the_guest_by_charge_Å": {"+3": [["O", 0.0, 1.86, 0.0], ["O", 0.0, -1.86, 0.0], ["O", 0.0, 0.0, 1.93], ["O", 0.0, 0.0, -1.93], ["O", -1.93, 0.0, 0.0], ["O", 1.93, 0.0, 0.0], ["Mg", -2.13, 0.0, 2.13], ["Mg", -2.13, 0.0, -2.13], ["Mg", 2.14, 0.0, 2.13], ["Mg", 2.14, 0.0, -2.13], ["Mg", 0.0, -2.13, 2.15], ["Mg", 0.0, 2.13, -2.15], ["Mg", 0.0, 2.13, 2.15], ["Mg", 0.0, -2.13, -2.15], ["Mg", -2.15, 2.13, 0.0], ["Mg", -2.15, -2.14, 0.0]], "+2": [["O", 0.0, 0.0, -1.93], ["O", 0.0, 1.94, 0.0], ["O", 0.0, -1.94, 0.0], ["O", 0.0, 0.0, 1.94], ["O", 1.99, 0.0, 0.01], ["O", -2.0, 0.0, 0.0], ["Mg", 2.13, 0.0, -2.11], ["Mg", 2.13, -2.11, 0.0], ["Mg", -2.14, 0.0, -2.11], ["Mg", 0.0, -2.12, -2.12], ["Mg", -2.14, -2.12, 0.01], ["Mg", -2.13, 2.12, 0.01], ["Mg", 2.13, 2.12, 0.0], ["Mg", -2.13, 0.0, 2.12], ["Mg", 0.0, 2.14, -2.12], ["Mg", 2.13, 0.0, 2.12]], "+1": [["O", 0.0, 2.02, 0.0], ["O", 0.0, -2.02, 0.0], ["O", 0.0, 0.0, -2.03], ["O", -2.03, 0.0, 0.0], ["O", 2.03, 0.0, 0.0], ["O", 0.0, 0.0, 2.03], ["Mg", 0.0, 2.11, -2.11], ["Mg", 0.0, -2.11, -2.11], ["Mg", 0.0, -2.11, 2.11], ["Mg", 2.11, -2.11, 0.0], ["Mg", -2.11, 0.0, -2.11], ["Mg", 0.0, 2.11, 2.11], ["Mg", -2.11, 2.11, 0.0], ["Mg", -2.11, 0.0, 2.11], ["Mg", 2.11, 2.11, 0.0], ["Mg", 2.11, 0.0, 2.11]], "0": [["O", 0.0, 0.0, 2.09], ["O", 0.0, 0.01, -2.09], ["O", 0.0, 2.11, 0.01], ["O", 0.0, -2.11, -0.01], ["O", -2.25, 0.0, 0.0], ["O", 2.25, 0.0, 0.0], ["Mg", 0.0, -2.1, -2.11], ["Mg", 0.0, 2.11, -2.1], ["Mg", 0.0, 2.1, 2.11], ["Mg", 0.0, -2.11, 2.1], ["Mg", 2.13, 0.0, 2.09], ["Mg", 2.13, 0.0, -2.09], ["Mg", -2.13, 0.0, -2.08], ["Mg", -2.13, 0.0, 2.08], ["Mg", 2.13, 2.09, 0.0], ["Mg", 2.13, -2.09, 0.0]]}}}, "notes": {"on all the methods": ["Charges from +4 to −2 were calculated, in a supercell of 78 atoms whose images lie 9.9 Å apart. There, at one mean-value k-point, away from Γ, VASP relaxed 72 defect structures with PBEsol, and then, with r²SCAN, the best at each charge that the defect held. A relaxation stops, often at its first step in the second functional, once it is predicted to gain under 4 meV more in the first or 8 meV in the second (16 after its first step), and that gain is counted. One that runs out of steps may have up to 50 meV left. The size correction (after Kumagai and Oba) uses a static permittivity of 9.8. Of the structures in PBEsol, 28 began from random distortions, at charges of +3, +2, +1, 0 and −1. Where PBEsol left other forms near the best there, the lowest few were relaxed in r²SCAN too. That stage found no clearly lower state that is counted.", "Only the nearest neighbours are listed, so longer bonds may be left out.", "Every value leaves out spin–orbit coupling, which in r²SCAN hardly changes the host's gap.", "The host was relaxed with its symmetry kept. On a coarser k-mesh that both codes took, VASP's gap with the supercell's PAW files differs from our DFT code's in HSE06 by −0.033 eV (−0.5%), and in DD-RSH-CAM by −0.105 eV (−1.2%). The conduction-band bottom is set by our DFT code's gap, so depths below it from VASP's cells would change by as much against VASP's own.", "DD-RSH-CAM's share of exact exchange comes from the electronic permittivity in r²SCAN, and wasn't made self-consistent. Fitted to the screening in the random-phase approximation on r²SCAN's bands, its inverse range is 1.47 Å⁻¹.", "The search can still miss a lower structure. In 91 settled defects of a random sample, twelve further random starting structures at each charge that they held lowered the least energy at some Fermi level by over 0.1 eV in 11, in r²SCAN's first supercell. The median of those falls was 0.4 eV (17% of the gap), and the largest 1.9 eV. Counting unstable charges too, 27 of 424 states fell by over 0.1 eV. This record's values include no such further random structures.", "To scale any error here, 0.1 eV is 1.5% of this crystal's gap in HSE06. The tests and other runs of ours that the methods' notes cite mostly used earlier builds of the programs."], "on r²SCAN": ["Aligned by the mean electrostatic potential, HSE06's valence-band top lies 0.84 eV below r²SCAN's, and its conduction-band bottom 0.04 eV above r²SCAN's, whose gap is 5.66 eV with the supercell's settings. Unless it is said below, a deep level stays put while those edges move, so its depth changes by that edge's shift.", "With r²SCAN, VASP also relaxed the states that are stable or nearly so in a larger supercell, of 160 atoms whose images lie 12.6 Å apart, and corrected them likewise. That changed their energies by −0.25 eV at +3, −0.09 eV at +2, −0.01 eV at +1, 0.00 eV at 0 and 0.00 eV at −1. The results include those changes, while the structures and the relaxation that follows a capture are the first cell's. Any other charge takes the change of the nearest one that was repeated. Counting from the valence-band top, the first cell alone gave (+2/+1) at 0.91 eV; (+1/0) at 4.82 eV. A still larger cell might move (+3/+2) by up to as much again, either way.", "No negative state was found to be stable in the gap (though the crossing (0/−1) lies only 0.04 eV inside the conduction band).", "At a charge of +3, with one unpaired electron and 81% of the atoms' spin on one Cr, it has 6 O at 1.86 to 1.93 Å, where Mg had 6 O at 2.10 Å. At a charge of +2, with two unpaired electrons and 92% of the atoms' spin on one Cr, it has 6 O at 1.93 to 2.00 Å, where Mg had 6 O at 2.10 Å. At a charge of +1, with three unpaired electrons and 98% of the atoms' spin on one Cr, it has 6 O at 2.03 Å, where Mg had 6 O at 2.10 Å. At a charge of 0, with four unpaired electrons and 96% of the atoms' spin on one Cr, it has 6 O at 2.09 to 2.25 Å, where Mg had 6 O at 2.10 Å.", "At a charge of 0 the defect can capture a hole from the valence-band top, which frees 4.84 eV. The atoms then move, by 1.6 amu^½ Å in mass-weighted distance, and give 1.55 eV to phonons, so the emission peaks at 3.29 eV. Of that relaxation, 0.51 eV is the correction for the cell's size, mostly for the ions' polarisation beyond it. The motion and its forces are only those within the cell. By the forces that set off that motion, the phonons' mean energy is 68 meV, and so the Huang–Rhys factor is 23. That makes the band 0.77 eV wide at half its height in the cold, and 0.82 eV at 300 K. The two states' parabolas cross 1.7 eV up, which is the classical barrier to capture without light. Any error in HSE06's gap passes into these energies. Stiff modes rule the phonons' mean energy, so the Huang–Rhys factor is a lower bound. This isn't the light of a transition within Cr's own d or f shells, which wasn't calculated. The hole is taken from its band's edge, though by this method it first traps itself in this crystal, by 0.33 eV, which would lower the zero-phonon line by as much. In our tests of an earlier version of this method in GaN, emission peaks were 0.15 to 0.9 eV too low, or 4 to 26% of its gap.", "At a charge of +2, 0, −1 and −2 at least one starting structure didn't settle, or moved atoms too far out for this cell, and is left out. Where Cr has a partly filled d or f shell, its levels are less sure, since r²SCAN misplaces such a shell. That near the valence-band top, and at so high a charge, (+3/+2) may not lie in the gap at all, given the error of the correction for the cell's size.", "No formation energy is given at a charge of −2, where the spin that lay lowest in PBEsol had some of its charge in a band, so that the one that was kept may be an excited state.", "O₂ is taken as no richer than at 1000 K and 1 bar, and all else is at 0 K. With the Fermi level less than 3.58 eV above the valence-band top its energy is below zero, so it would form until it had pushed the Fermi level back.", "At a charge of +4, where it isn't stable, the last carriers may be the band's own, which only so small a cell holds near the defect. The size correction reaches 4.1 eV in the first supercell, so the energy at a charge of +4 and +3 is less sure. The level (+3/+2) lies inside r²SCAN's own valence band, and would leave the gap if it moved with that edge to HSE06's. By this method, the last hole at a charge of +3 is bound hardly more deeply, if at all, than one that traps itself in the perfect crystal, which gains 0.33 eV with its self-interaction avoided. So it may belong or pass to the host, and that charge may not be stable. HSE06 often makes so wide a gap too narrow, by a few tenths of an eV or, in the widest, by over 2 eV, so levels may lie further from one edge or both than is given, and one just inside the true gap may be missed. The edges' error also passes into the formation energies of charged states, and of those with a shallow or localised carrier.", "The chemical potentials rest on energies at 0 K in r²SCAN, by our DFT code, of the elements, the host and any competing phases, each relaxed within its symmetry and searched for lower magnetic states in small cells. Those phases were picked from lists of known and predicted crystals by earlier calculations and learned potentials' estimates, so one may have been missed. Unmeasured cells that seem to be only the host with a little of the guest weren't counted."], "on HSE06": ["Our DFT code then relaxed the perfect cell and eight of the defect's structures in HSE06, on the same lattice. The perfect cell's atoms hardly moved. The valence-band top is the perfect cell's highest level, moved by HSE06's step from its k-point to the true top, and the gap of 6.5 eV is HSE06's by our DFT code.", "At each structure's end our DFT code searched for a lower electronic state, with the net spin free. The atoms were held in that search, so it can miss a state that is lower only once they have moved. At a charge of −2 it found a state 1.32 eV lower, with a net moment of 6.0 μB, which isn't counted, since a carrier is in a band or a wide orbital there, which gains too much by exchange with itself in so small a cell.", "With r²SCAN, VASP also relaxed the states that are stable or nearly so in a larger supercell, of 160 atoms whose images lie 12.6 Å apart, and corrected them likewise. That changed their energies by −0.25 eV at +3, −0.09 eV at +2, −0.01 eV at +1, 0.00 eV at 0 and 0.00 eV at −1. HSE06 wasn't run in that cell, and its energies at those charges are given the same changes. A still larger cell might move a level by up to as much again, either way. Any other charge takes the change of the nearest one that was repeated.", "As the Fermi level rises through the gap, the defect's charge goes from +2 to +1, then 0. (+2/+1) lies 0.55 eV above the valence-band top and 5.99 eV below the conduction-band bottom. (+1/0) lies 4.46 eV above the valence-band top and 2.08 eV below the conduction-band bottom. No negative state was found to be stable in the gap (though the crossing (0/−1) lies only 0.04 eV inside the conduction band).", "Counting from the valence-band top, the study from r²SCAN's energies, in the same gap, has (+3/+2) at 0.03 eV; (+2/+1) at 0.98 eV; (+1/0) at 4.84 eV.", "At a charge of +2, with two unpaired electrons and 94% of the atoms' spin on one Cr, it has 6 O at 1.92 to 1.99 Å, where Mg had 6 O at 2.10 Å. At a charge of +1, with three unpaired electrons and 91% of the atoms' spin on one Cr, it has 6 O at 2.03 Å, where Mg had 6 O at 2.10 Å. At a charge of 0, with four unpaired electrons and 88% of the atoms' spin on one Cr, it has 6 O at 2.09 to 2.25 Å, where Mg had 6 O at 2.10 Å.", "The defect's own relaxation in HSE06 gained 0.07 eV at +4, 0.06 eV at +3, 0.02 eV at +2, 0.00 eV at +1, 0.01 eV at 0, 0.03 eV at −1 and 0.05 eV at −2.", "At a charge of 0 the defect can capture a hole from the valence-band top, which frees 4.46 eV. The atoms then move, by 1.5 amu^½ Å in mass-weighted distance, and give 1.62 eV to phonons, so the emission peaks at 2.84 eV. Of that relaxation, 0.51 eV is the correction for the cell's size, mostly for the ions' polarisation beyond it. The motion and its forces are only those within the cell. By the forces that set off that motion, the phonons' mean energy is 70 meV, and so the Huang–Rhys factor is 23. That makes the band 0.79 eV wide at half its height in the cold, and 0.85 eV at 300 K. The two states' parabolas cross 1.2 eV up, which is the classical barrier to capture without light. Any error in HSE06's gap passes into these energies. Stiff modes rule the phonons' mean energy, so the Huang–Rhys factor is a lower bound. This isn't the light of a transition within Cr's own d or f shells, which wasn't calculated. This hybrid's light, as it's calculated here, wasn't checked against measurement.", "At a charge of +2, 0, −1 and −2 at least one starting structure didn't settle, or moved atoms too far out for this cell, and is left out. Where Cr has a partly filled d or f shell, its levels are less sure, since its starting structures and spins come from semilocal functionals, and a hybrid too can misplace such a shell.", "HSE06 often makes so wide a gap too narrow, by a few tenths of an eV or, in the widest, by over 2 eV, so levels may lie further from one edge or both than is given, and one just inside the true gap may be missed."], "on DD-RSH-CAM": ["Our DFT code then relaxed the perfect cell and eight of the defect's structures in DD-RSH-CAM, on the same lattice. The perfect cell's atoms hardly moved. The valence-band top is the perfect cell's highest level, moved by DD-RSH-CAM's step from its k-point to the true top, and the gap of 8.5 eV is DD-RSH-CAM's by our DFT code. DD-RSH-CAM's share of exact exchange falls from 100% at short range to 33% at long range, which is the inverse of the crystal's electronic permittivity, and is half way between at 0.3 Å.", "At each structure's end our DFT code searched for a lower electronic state, with the net spin free. The atoms were held in that search, so it can miss a state that is lower only once they have moved. At a charge of +4 the state that counts is that search's, with opposed moments and no net spin, and lies 1.70 eV below the state with no net spin from which the search began, which is part of its gain on relaxing. At a charge of −2 it found a state 2.67 eV lower, with a net moment of 6.0 μB, which isn't counted, since a carrier is in a band or a wide orbital there, which gains too much by exchange with itself in so small a cell.", "With r²SCAN, VASP also relaxed the states that are stable or nearly so in a larger supercell, of 160 atoms whose images lie 12.6 Å apart, and corrected them likewise. That changed their energies by −0.25 eV at +3, −0.09 eV at +2, −0.01 eV at +1, 0.00 eV at 0 and 0.00 eV at −1. DD-RSH-CAM wasn't run in that cell, and its energies at those charges are given the same changes. A still larger cell might move a level by up to as much again, either way. Any other charge takes the change of the nearest one that was repeated.", "As the Fermi level rises through the gap, the defect's charge goes from +2 to +1, then 0, then −1. (+2/+1) lies 1.05 eV above the valence-band top and 7.48 eV below the conduction-band bottom. (+1/0) lies 5.56 eV above the valence-band top and 2.96 eV below the conduction-band bottom. (0/−1) lies 8.21 eV above the valence-band top and 0.32 eV below the conduction-band bottom.", "Counting from the valence-band top, the study from r²SCAN's energies, in HSE06's gap of 6.5 eV, has (+3/+2) at 0.03 eV; (+2/+1) at 0.98 eV; (+1/0) at 4.84 eV. That puts (+3/+2) 6.51 eV, (+2/+1) 5.56 eV and (+1/0) 1.70 eV below HSE06's conduction-band bottom.", "At a charge of +2, with two unpaired electrons and 96% of the atoms' spin on one Cr, it has 6 O at 1.91 to 1.95 Å, where Mg had 6 O at 2.10 Å. At a charge of +1, with three unpaired electrons and 93% of the atoms' spin on one Cr, it has 6 O at 2.02 Å, where Mg had 6 O at 2.10 Å. At a charge of 0, with four unpaired electrons and 90% of the atoms' spin on one Cr, it has 6 O at 2.10 to 2.24 Å, where Mg had 6 O at 2.10 Å. At a charge of −1, with five unpaired electrons and 86% of the atoms' spin on one Cr, it has 6 O at 2.26 Å, where Mg had 6 O at 2.10 Å.", "The defect's own relaxation in DD-RSH-CAM gained 2.03 eV at +4, 0.23 eV at +3, 0.08 eV at +2, 0.01 eV at +1, 0.01 eV at 0, 0.05 eV at −1 and 0.10 eV at −2.", "At a charge of 0 the defect can capture a hole from the valence-band top, which frees 5.56 eV. The atoms then move, by 1.6 amu^½ Å in mass-weighted distance, and give 1.78 eV to phonons, so the emission peaks at 3.78 eV. Of that relaxation, 0.53 eV is the correction for the cell's size, mostly for the ions' polarisation beyond it. The motion and its forces are only those within the cell. By the forces that set off that motion, the phonons' mean energy is 72 meV, and so the Huang–Rhys factor is 25. That makes the band 0.84 eV wide at half its height in the cold, and 0.90 eV at 300 K. The two states' parabolas cross 2.0 eV up, which is the classical barrier to capture without light. Any error in DD-RSH-CAM's gap passes into these energies. Stiff modes rule the phonons' mean energy, so the Huang–Rhys factor is a lower bound. This isn't the light of a transition within Cr's own d or f shells, which wasn't calculated. This hybrid's light, as it's calculated here, wasn't checked against measurement.", "At a charge of +2, 0, −1 and −2 at least one starting structure didn't settle, or moved atoms too far out for this cell, and is left out. Where Cr has a partly filled d or f shell, its levels are less sure, since its starting structures and spins come from semilocal functionals, and a hybrid too can misplace such a shell.", "In our tests on oxides of Zn, Cd or main-group metals, DD-RSH-CAM's gap was usually wider than the measured one, in nine of them by 0.7 eV on average. So this gap may be too wide, and levels may lie nearer one edge or both than is given."]}, "run_times": ["HSE06 single point, with a search for lower states, in our DFT code (78 atoms): 170 s on 8 vCPUs (AMD EPYC).", "HSE06 relaxation, with a search for lower states, in our DFT code (78 atoms): 87 s on 8 vCPUs (AMD EPYC).", "HSE06 band edges of the host in our DFT code (2 atoms): 5 s on 16 vCPUs (AMD EPYC).", "HSE06 relaxation, with a search for lower states, in our DFT code, 8 runs (78 atoms): 16 to 40 s each on one H200.", "DD-RSH-CAM single point, with a search for lower states, in our DFT code (78 atoms): 275 s on 8 vCPUs (AMD EPYC).", "DD-RSH-CAM relaxation, with a search for lower states, in our DFT code (78 atoms): 150 s on 8 vCPUs (AMD EPYC).", "DD-RSH-CAM band edges of the host in our DFT code (2 atoms): 6 s on 16 vCPUs (AMD EPYC).", "DD-RSH-CAM relaxation, with a search for lower states, in our DFT code, 7 runs (78 atoms): 34 to 90 s each on one H200.", "DD-RSH-CAM relaxation, with a search for lower states, in our DFT code (78 atoms): 71 s on one H100.", "HSE06 single point, with a search for lower states, in our DFT code (78 atoms): 13 s on one H200.", "DD-RSH-CAM single point, with a search for lower states, in our DFT code (78 atoms): 38 s on one H200.", "HSE06 single point of a reference in our DFT code, 2 runs (2 atoms): 24 to 29 s each on 8 vCPUs (AMD EPYC).", "r²SCAN single point, with a search for lower states, in our DFT code, 5 runs (78 atoms): 38 to 116 s each on 8 vCPUs (AMD EPYC).", "r²SCAN single point of a reference in our DFT code, 2 runs (2 atoms): 4 to 8 s each on 8 vCPUs (AMD EPYC)."]}